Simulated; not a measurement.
{"formula": "NaPuI4", "space_group": "C2/m", "property": "magnetic ground state among collinear orders", "method": {"name": "r²SCAN+rVV10", "program": "dft", "known_error": "On compounds of Ce, Yb and the actinides in our tests, it told rightly whether a magnet has a net moment or is an antiferromagnet in 29 of 41, and gave moments to 30 of 43 that have no magnetic order."}, "notes": ["The moments are spins alone, and a site's is that within a sphere whose radius is about 0.4 of its atom's shortest bond.", "A label such as I2 counts that element's sites, in the structure's order.", "The values with spin–orbit coupling rest on a further run, with no atom moved and the spins started along c. All the others leave it out. A small change in an actinide's spin doesn't show that the coupling matters little.", "A partly filled 5f shell has several states in r²SCAN, and a calculation can end in one that is up to 0.1 eV per atom above the lowest, with another gap and another ranking of the magnetic orders.", "The moments on plutonium are the spins alone, without the orbital moment, which opposes the spin and is usually as large or larger. The real moments on plutonium, and their order, may be quite different, or they may vanish. With five 5f electrons plutonium's real moment is about 1 μB at most, and with six it is zero, so a larger spin here doesn't mean a larger real moment.", "r²SCAN puts the filled 5f levels of plutonium too high and the empty ones too low, so the real gap may be much wider than r²SCAN's, as it was by 1.5 to 2 eV in our tests of three dioxides.", "With spin–orbit coupling a gap in r²SCAN+rVV10 is usually too narrow, so it needn't be nearer the real one than the gap without."], "caution": "Some of these results are doubtful; see the notes after them.", "structure": {"cell": {"a": 14.148, "b": 4.548, "c": 7.74, "beta": 100.3}, "sites": [["Na", "2a", 0, 0, 0], ["Pu", "2d", 0, 0.5, 0.5], ["I", "4i", 0.1287, 0, 0.385], ["I", "4i", 0.3749, 0, 0.1353]], "relaxed_in": "r²SCAN+rVV10", "starting_structure": "a calculated one from the Alexandria database"}, "values": {"magnetic_order": "antiferromagnetic", "kind_of_order_is_decided_in_this_method": true, "net_moment_μB_per_formula_unit": 0.0, "site_moments_μB": {"Pu": [4.92, -4.92], "I2": [0.03, -0.03]}, "with_spin_orbit": {"sizes_of_spin_moments_μB": {"Pu": 4.74}}, "without_it_on_the_same_k_points": {"sizes_of_spin_moments_μB": {"Pu": 4.92}}, "list_of_orders": [{"order": "the ground state's order (spins opposed in all of the Pu–Pu pairs at 4.57 Å, half at 7.42 Å and none at 7.73 Å)", "energy_meV_per_magnetic_atom": -1.2}, {"order": "spins opposed in all of the Pu–Pu pairs at 4.57 Å, half at 7.42 Å and all at 7.73 Å", "energy_meV_per_magnetic_atom": -0.6}, {"order": "spins opposed in none of the Pu–Pu pairs at 4.57 Å, none at 7.42 Å and all at 7.73 Å", "energy_meV_per_magnetic_atom": -0.3}, {"order": "parallel spins", "energy_meV_per_magnetic_atom": 0}]}, "ground_state": {"method": "r²SCAN+rVV10", "program": "dft", "energy_above_hull_meV_per_atom": 19}, "notes_on_the_results": {"notes": ["By their coarse meshes of k-points, the list's energies can be several meV off.", "Spins are opposed in all of the Pu–Pu pairs at 4.55 Å. The spins form alternating (110) layers, 4.3 Å apart.", "This is the lowest state found from ten collinear starts. The list's distances and energies, per Pu, are from rougher runs with fewer k-points, on the structure relaxed from parallel spins. With the two compared states relaxed and with the full k-points, this state lies 1.7 meV per Pu below parallel spins. The list leaves out further states, from +0.1 up."]}}